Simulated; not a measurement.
{"formula": "CsRb3Cd2Ge2", "space_group": "Pm", "property": "Bader charges", "method": {"name": "r²SCAN, with Bader's analysis of the density", "program": "our DFT code", "known_error": "In our tests on over 100 crystals, our DFT code's and VASP's mean charges of an element differed by 0.01 e in the median, and by about 0.3 e at most, in perchlorates, where our DFT code's match a calculation with all the electrons."}, "notes": ["A Bader charge is not an oxidation state: in a salt it's usually smaller, and in an alloy it also counts how the atoms share the space.", "Our own script averages the atoms' charges, and gives any maximum of the density on a bond between two like atoms of a non-metal or metalloid to those atoms."], "caution": "The crystal's structure or ground state is in some doubt; see the notes after the results.", "structure": {"cell": {"a": 6.918, "b": 6.567, "c": 7.076, "beta": 106.6}, "sites": [["Cs", "1a", 0, 0, 0], ["Rb", "1a", 0.3407, 0, 0.6669], ["Rb", "1b", 0.0689, 0.5, 0.3781], ["Rb", "1b", 0.7264, 0.5, 0.7112], ["Cd", "2c", 0.5376, 0.25, 0.1903], ["Ge", "1a", 0.7667, 0, 0.4426], ["Ge", "1b", 0.2989, 0.5, 0.9456]], "relaxed_in": "r²SCAN", "starting_structure": "a calculated one from the Open Quantum Materials Database"}, "values": {"mean_charges_e": {"Cs": 0.65, "Rb": 0.71, "Cd": -0.24, "Ge": -1.14}, "mean_basin_volumes_Å3": {"Cs": 42.0, "Rb": 33.1, "Cd": 36.9, "Ge": 46.4}}, "ground_state": {"method": "r²SCAN", "program": "our DFT code", "energy_above_hull_meV_per_atom": 3, "magnetic_order": "none"}, "notes_on_the_results": {"notes": ["The remaining notes are on the crystal's structure and ground state.", "In r²SCAN, a gap as narrow as this crystal's is often half the real one, or less."]}, "run_times": {"this_property": ["Our DFT code, r²SCAN single point with Bader charges (8 atoms, 150 k-points): 61 s on 4 vCPUs (Intel Xeon)."]}}